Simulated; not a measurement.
{"formula": "K3AcSb2O6", "space_group": "P-3m1", "property": "refractive index and optical absorption", "method": {"name": "r²SCAN by independent particles, moved to HSE06's gap, without excitons, local fields, phonons or spin–orbit coupling", "program": "dft", "known_error": "In our tests on 54 crystals with direct gaps over 1.2 eV, it missed the refractive index measured below the gap by 3% on average, while Abbe numbers were about a quarter too high, and absorption near the edge was often only half the measured."}, "notes": ["If p, d or f levels of Sb form a band edge, spin–orbit coupling mixes them, which can brighten a weak or forbidden transition, though not one that parity forbids.", "Coordinates of k are in the reciprocal axes of the conventional cell.", "The remaining notes are on the crystal's structure and ground state.", "The gap in r²SCAN is typically 20 to 30% too narrow, by our tests."], "caution": "Some of these results are doubtful; see the notes after them.", "values": {"refractive_index_at_long_wavelengths": 1.83, "electronic_permittivity": 3.34, "refractive_index_at_589_nm": 1.88, "refractive_index_at_589_nm_by_polarisation": {"across c": 1.91, "along c": 1.82}, "birefringence_at_long_wavelengths": 0.068, "birefringence_at_589_nm": 0.086, "abbe_number": 22, "onset_of_direct_absorption_at_1_per_μm_eV": 4.44, "onset_above_band_gap_eV": 0.35, "onset_of_direct_absorption_at_10_per_μm_eV": 4.48, "direct_absorption_at_589_nm_per_μm": 0, "efficiency_of_an_ideal_solar_cell_0.5_μm_thick_by_direct_absorption_percent": 0.0}, "structure": {"cell": {"a": 6.312, "c": 7.227}, "sites": [["K", "1a", 0, 0, 0], ["K", "2d", "1/3", "2/3", 0.3602], ["Ac", "1b", 0, 0, 0.5], ["Sb", "2d", "1/3", "2/3", 0.8383], ["O", "6i", 0.1797, 0.8203, 0.7053]], "relaxed_in": "r²SCAN", "starting_structure": "a calculated one from the Alexandria database"}, "ground_state": {"method": "r²SCAN", "program": "dft", "energy_above_hull_meV_per_atom": 0, "magnetic_order": "none"}, "notes_on_the_results": {"notes": ["Every transition is moved up by 0.71 eV, which makes the least direct gap 4.44 eV, as in HSE06. The band gap in HSE06 is 4.08 eV, and without phonons nothing is absorbed between the two.", "The transition across r²SCAN's least direct gap, at a point near k = (0.36, 0.28, 0), is weak: its Kane energy 2|p|²/m is 0.93 eV, as a mean over polarisations (1.4 across c and 0.00 along c). The first transition at that point whose mean Kane energy is 1 eV or more lies 1.30 eV higher. But absorption is strong just above that gap, so the transition across the least direct gap doesn't describe the edge.", "The polarisations' onsets lie close together: their spread, from where one reaches 1 per μm to where all do, is 0.07 eV.", "Up to 11 eV, the mean ε₂, smoothed by 0.1 eV, has peaks of 3.2 at 4.7 eV, 2.2 at 5.4 eV, 4.5 at 7.5 eV and 2.9 at 10.3 eV.", "Spin–orbit coupling, which is left out, narrows the least direct gap by 0.09 eV, and may move the onsets by as much.", "The onsets share the error of HSE06's gap. In our tests on crystals other than halides to which it gave 4 to 6 eV, HSE06 missed 14 measured band gaps by 0.4 eV on average, nearly always too narrow, and 28 edges of absorption by as much, either way."]}, "run_times": {"this_property": ["HSE06 single point with band energies (12 atoms, 18 k-points, bands at 3 k-points): 18 s on 16 vCPUs (AMD EPYC).", "r²SCAN single point with independent-particle optics, 2 runs (12 atoms, 100 k-points): 14 s (1 k-point for the optics, 38 empty bands) and 9.1 min (60 empty bands, k·p interpolation between the k-points) on 4 vCPUs.", "Together these used 42 vCPU-minutes."]}}